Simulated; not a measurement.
{"formula": "ScO2", "space_group": "C2/m", "property": "point defect", "of": {"defect": "N on O's site", "site": ["O", "4i", 0.4012, 0, 0.5452]}, "method": {"name": "HSE06 supercell at one k-point, with the atoms held where r²SCAN left them after a search in PBEsol, and corrected for its size", "program": "VASP 6.6.1, with our DFT code for the band gap and the permittivities, and pydefect 0.10.1 for the correction", "known_error": "Only two deep acceptors' levels were checked, which were 0.06 and 0.13 eV deeper than measured."}, "notes": ["Each charge's spin was chosen at a k-point that splits degenerate levels, and in PBEsol unless another came close there, so a higher one may be the true one. Only the nearest neighbours are listed, so longer bonds may be left out.", "The remaining notes are on the crystal's structure and ground state.", "The gap in r²SCAN is typically 20 to 30% too narrow, by our tests."], "caution": "Some of these results are doubtful; see the notes after them.", "structure": {"cell": {"a": 6.569, "b": 3.368, "c": 5.746, "beta": 95.8}, "sites": [["Sc", "4i", 0.1784, 0, 0.2254], ["O", "4i", 0.1426, 0, 0.8536], ["O", "4i", 0.4012, 0, 0.5452]], "relaxed_in": "r²SCAN", "starting_structure": "a calculated one from the Open Quantum Materials Database"}, "values": {"host_band_gap_eV": 5.32, "stable_charges": [1, 0, -1], "transition_levels": [{"charges": "+1/0", "above_valence_band_eV": 2.01, "below_conduction_band_eV": 3.31}, {"charges": "0/-1", "above_valence_band_eV": 2.59, "below_conduction_band_eV": 2.73}]}, "ground_state": {"method": "r²SCAN", "program": "our DFT code", "energy_above_hull_meV_per_atom": 77, "magnetic_order": "none"}, "notes_on_the_results": {"notes": ["Charges from +3 to −1 were calculated, in a supercell of 96 atoms whose images lie 10.7 Å apart. There, at one mean-value k-point, away from Γ, VASP relaxed 20 defect structures with PBEsol, and then, with r²SCAN, the best at each charge that the defect held. A relaxation stops, often at its first step in the second functional, once it is predicted to gain under 4 meV more in the first or 8 meV in the second, and that gain is counted. One that runs out of steps may have up to 50 meV left. The size correction (after Kumagai and Oba) uses a static permittivity of 12.0 to 13.6 by axis. Of two sites it is on the one that is lowest at a charge of −1, by 1.59 eV in PBEsol. Its other charges were started only there, and on another site its levels may differ.", "VASP then ran HSE06 on four of the defect's structures and on the perfect cell, with the atoms held. Those are the states that were stable in r²SCAN or might become so, and the hybrid hasn't tested any other charge. The valence-band top is the perfect cell's highest level, moved by r²SCAN's step from its k-point to the true top, and the gap of 5.3 eV is HSE06's by our DFT code.", "As the Fermi level rises through the gap, the defect's charge goes from +1 to 0, then −1. (+1/0) lies 2.01 eV above the valence-band top and 3.31 eV below the conduction-band bottom. (0/−1) lies 2.59 eV above the valence-band top and 2.73 eV below the conduction-band bottom.", "Counting from the valence-band top, the study from r²SCAN's energies, in the same gap, has (+3/+1) unsettled at 0.07 eV; (+1/0) at 1.98 eV; (0/−1) at 2.50 eV.", "At a charge of −1, it has 1 O at 1.45 Å, where O had 1 O at 1.45 Å. At a charge of 0, with one unpaired electron and 58% of the atoms' spin on one N, it has 1 O at 1.35 Å, where O had 1 O at 1.45 Å. At a charge of +1, with two unpaired electrons and 85% of the atoms' spin on one N and one O, it has 1 O at 1.26 Å, where O had 1 O at 1.45 Å.", "At a charge of +1, HSE06 leaves a force of 1.1 eV/Å, net of any in the perfect cell, on an atom, so that state might gain up to some tenths of an eV by relaxing.", "HSE06 often makes so wide a gap too narrow, by a few tenths of an eV or, in the widest, by over 2 eV, so levels may lie further from one edge or both than is given, and one just inside the true gap may be missed."]}, "run_times": {"this_property": ["Our DFT code, r²SCAN single point (6 atoms, 160 k-points): 4 s on 4 vCPUs (Intel Xeon 6975P-C).", "Our DFT code, HSE06 single point with band energies (6 atoms, 100 k-points, bands at 8 k-points): 19 s on 16 vCPUs (AMD EPYC).", "Our DFT code, r²SCAN single point with band energies (6 atoms, 300 k-points, bands at 4 k-points): 3 s on 4 vCPUs (AMD EPYC 9R45).", "Our DFT code, r²SCAN DFPT Γ-point phonons, permittivity and Born charges with their ground state (6 atoms, 160 k-points, further k-points of its own for the field's response): 13 s on 4 vCPUs (Intel Xeon 6975P-C).", "pydefect, finite-size charge corrections, 24 runs: 2 to 3 s each on 4 vCPUs (AMD EPYC), summing to 60 s.", "Its runs, timed or not, include those on the perfect crystal, and the semilocal search for the defect's structures."]}}